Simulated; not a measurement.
{"series": "Single H atoms in oxygen vacancies in amorphous In–Ga–Zn oxides in which Zn is 1/3 of the cations", "what_changes": "how much of the rest is Ga, in place of In, and the rate of cooling where the members' names differ in it", "about": "These values are gathered from the members' own records, and the series may have further members that aren't given here. A pair of members is compared in the methods that have both. The methods disagree on it if two put it in opposite orders, each by more than any stated margin, and it's otherwise too close to tell if one is within that margin. Signs are counted likewise. A percentage is null where the mean size is within the margin. Agreement between methods doesn't show that they're right.", "quantities": [{"quantity": "the share of sites that aren't at charge +1 with the Fermi level at the conduction edge, before any hop, in %", "methods_and_checks": ["Plane-wave PAW DFT, in periodic amorphous cells of about 72 metal atoms that a learned potential quenched and r²SCAN relaxed. r²SCAN found the structures, and the hybrids are single points there. DD-PBE0 has 1/ε∞ of exact exchange, and HISS is a double range-separated hybrid. \"HSE06, relaxed\" is no single point, but has each structure converged again in HSE06. At each charge DFT relaxed starting structures about the site, and for a full shell that stayed there a learned potential proposed more. The lowest form at the site was taken, which needn't be the lowest in the cell. Where hops were searched, it then settled, step by step, into any lower minimum that it reaches with its electrons kept, either over less than 0.2 eV or, if that minimum is no hop away, by a way no higher than its lowest hop. Values are for the settled form unless they say otherwise. Only forms with the H on metal were searched, and a hydroxyl beside trapped electrons may lie lower. Further electrons count as the defect's if a metal within 4.2 Å of the H has a good share of them, so their trap may be a new bond beside it. Some starts at −1 moved metals or an O by 1 to 3 Å to make room for one, and how fast such a form arises is unknown. The learned potential followed up only the first round of those starts, and only where that gave a new or lower form. A formation energy has the Fermi level at the conduction edge, counts O from ½O₂ and H from ½H₂ at rest, and has Kumagai and Oba's correction for a charge's images. A level (q/q′) is the Fermi level at which those charges tie. Levels are counted from the same method's conduction edge in the perfect cell, with its atoms at rest, so a negative one is in the gap and a positive one in the band. A site that traps nothing in r²SCAN counts as a donor in the hybrids too, in which no search was made. From each method's conduction edge, 29 levels lay on average 0.57 eV higher in r²SCAN than in the RPA with G₀W₀'s edge, and 0.40 higher in HSE06 (19 and 14% of G₀W₀'s gap). DD-PBE0's and HISS's differed from the RPA's by 2 and 5% of it (root mean squares), though their gaps are 17% wider. In a larger sample r²SCAN's offset from the RPA was about 60% greater in Ga₂O₃ than in In-rich films, and HSE06's 35% (from seven and eight levels), so both probably understate a fall in levels with Ga. Shallow forms may ionise in a larger cell, and are commonest in films with little Ga. We found no measured thermodynamic level or formation energy of this defect in an amorphous film, so those and their trends with composition are unchecked. In crystalline ZnO, r²SCAN makes H on an O site a shallow donor, as is observed. Five of hydrogen's harmonic wavenumbers in crystalline ZnO and In₂O₃ were 5.3% from measured ones in r²SCAN (root mean square, with the stretches' anharmonicity taken out), which just misses our bar of 5%. This defect's two were 8% low and 5% high. HSE06's gap of amorphous InGaZnO₄ is 21% under measured ones, and DD-PBE0's and HISS's are 8 to 9% over."], "members": [{"member": "In:Ga:Zn = 2:0:1, cooled at 30 K/ps", "note": "Of 24 sites.", "r²SCAN": 0.0, "HSE06": 0.0, "DD-PBE0": 0.0, "HISS": 0.0}, {"member": "In:Ga:Zn = 5:1:3, cooled at 10 K/ps", "note": "Of 18 sites.", "r²SCAN": 0.0, "HSE06": 0.0, "DD-PBE0": 0.0, "HISS": 0.0}, {"member": "In:Ga:Zn = 3:1:2, cooled at 10 K/ps", "note": "Of 21 sites.", "r²SCAN": 0.0, "HSE06": 0.0, "DD-PBE0": 0.0, "HISS": 0.0}, {"member": "In:Ga:Zn = 4:2:3, cooled at 10 K/ps", "note": "Of 18 sites.", "r²SCAN": 0.0, "HSE06": 0.0, "DD-PBE0": 0.0, "HISS": 0.0}, {"member": "In:Ga:Zn = 1:1:1, cooled at 10 K/ps", "note": "Of 48 sites.", "r²SCAN": 0.0, "HSE06": 0.0, "DD-PBE0": 8.0, "HISS": 6.0}, {"member": "In:Ga:Zn = 1:3:2, cooled at 10 K/ps", "note": "Of 24 sites.", "r²SCAN": 0.0, "HSE06": 17.0, "DD-PBE0": 75.0, "HISS": 58.0}, {"member": "In:Ga:Zn = 0:2:1, cooled at 10 K/ps", "note": "Of 24 sites.", "r²SCAN": 0.0, "DD-PBE0": 92.0, "HISS": 67.0}]}, {"quantity": "the mean over sites of the level (+1/−1) from the conduction edge, in eV", "methods_and_checks": ["Plane-wave PAW DFT, in periodic amorphous cells of about 72 metal atoms that a learned potential quenched and r²SCAN relaxed. r²SCAN found the structures, and the hybrids are single points there. DD-PBE0 has 1/ε∞ of exact exchange, and HISS is a double range-separated hybrid. \"HSE06, relaxed\" is no single point, but has each structure converged again in HSE06. At each charge DFT relaxed starting structures about the site, and for a full shell that stayed there a learned potential proposed more. The lowest form at the site was taken, which needn't be the lowest in the cell. Where hops were searched, it then settled, step by step, into any lower minimum that it reaches with its electrons kept, either over less than 0.2 eV or, if that minimum is no hop away, by a way no higher than its lowest hop. Values are for the settled form unless they say otherwise. Only forms with the H on metal were searched, and a hydroxyl beside trapped electrons may lie lower. Further electrons count as the defect's if a metal within 4.2 Å of the H has a good share of them, so their trap may be a new bond beside it. Some starts at −1 moved metals or an O by 1 to 3 Å to make room for one, and how fast such a form arises is unknown. The learned potential followed up only the first round of those starts, and only where that gave a new or lower form. A formation energy has the Fermi level at the conduction edge, counts O from ½O₂ and H from ½H₂ at rest, and has Kumagai and Oba's correction for a charge's images. A level (q/q′) is the Fermi level at which those charges tie. Levels are counted from the same method's conduction edge in the perfect cell, with its atoms at rest, so a negative one is in the gap and a positive one in the band. A site that has no such form, as one that traps nothing, has no value. Two sites of a cell that give the same values, as where they lead to one form, count once. The methods share their sites, so they can agree on a difference that is only the sites' scatter, and the margin is only about one standard error of a difference. From each method's conduction edge, 29 levels lay on average 0.57 eV higher in r²SCAN than in the RPA with G₀W₀'s edge, and 0.40 higher in HSE06 (19 and 14% of G₀W₀'s gap). DD-PBE0's and HISS's differed from the RPA's by 2 and 5% of it (root mean squares), though their gaps are 17% wider. In a larger sample r²SCAN's offset from the RPA was about 60% greater in Ga₂O₃ than in In-rich films, and HSE06's 35% (from seven and eight levels), so both probably understate a fall in levels with Ga. Shallow forms may ionise in a larger cell, and are commonest in films with little Ga. We found no measured thermodynamic level or formation energy of this defect in an amorphous film, so those and their trends with composition are unchecked. In crystalline ZnO, r²SCAN makes H on an O site a shallow donor, as is observed. Five of hydrogen's harmonic wavenumbers in crystalline ZnO and In₂O₃ were 5.3% from measured ones in r²SCAN (root mean square, with the stretches' anharmonicity taken out), which just misses our bar of 5%. This defect's two were 8% low and 5% high. HSE06's gap of amorphous InGaZnO₄ is 21% under measured ones, and DD-PBE0's and HISS's are 8 to 9% over."], "members": [{"member": "In:Ga:Zn = 2:0:1, cooled at 30 K/ps", "note": "Over 23 of 24 sites, with a standard error of about 0.05. It leaves out the 1 at which r²SCAN traps nothing, and so is probably too deep for the film as a whole. At 20 of those 23 sites it rests on a form that is shallow in r²SCAN, with a filled level over the conduction edge or within 0.3 eV of it, and half or more of such forms ionised in a larger cell.", "r²SCAN": 1.22, "HSE06": 1.06, "DD-PBE0": 0.78, "HISS": 0.79}, {"member": "In:Ga:Zn = 5:1:3, cooled at 10 K/ps", "note": "Over 16 of 18 sites, with a standard error of about 0.05. At 11 of those 16 sites it rests on a form that is shallow in r²SCAN, with a filled level over the conduction edge or within 0.3 eV of it, and half or more of such forms ionised in a larger cell.", "r²SCAN": 1.07, "HSE06": 0.9, "DD-PBE0": 0.58, "HISS": 0.61, "HSE06, relaxed": 0.85}, {"member": "In:Ga:Zn = 3:1:2, cooled at 10 K/ps", "note": "Over 19 of 21 sites, with a standard error of about 0.05. At 15 of those 19 sites it rests on a form that is shallow in r²SCAN, with a filled level over the conduction edge or within 0.3 eV of it, and half or more of such forms ionised in a larger cell.", "r²SCAN": 1.1, "HSE06": 0.93, "DD-PBE0": 0.6, "HISS": 0.65, "HSE06, relaxed": 0.88}, {"member": "In:Ga:Zn = 4:2:3, cooled at 10 K/ps", "note": "Over 18 of 18 sites, with a standard error of about 0.06. At 9 of those 18 sites it rests on a form that is shallow in r²SCAN, with a filled level over the conduction edge or within 0.3 eV of it, and half or more of such forms ionised in a larger cell.", "r²SCAN": 0.9, "HSE06": 0.71, "DD-PBE0": 0.35, "HISS": 0.42, "HSE06, relaxed": 0.67}, {"member": "In:Ga:Zn = 1:1:1, cooled at 10 K/ps", "note": "Over 46 of 48 sites, with a standard error of about 0.04. At 24 of those 46 sites it rests on a form that is shallow in r²SCAN, with a filled level over the conduction edge or within 0.3 eV of it, and half or more of such forms ionised in a larger cell.", "r²SCAN": 0.88, "HSE06": 0.69, "DD-PBE0": 0.3, "HISS": 0.42, "HSE06, relaxed": 0.65}, {"member": "In:Ga:Zn = 1:3:2, cooled at 10 K/ps", "note": "Over 23 of 24 sites, with a standard error of about 0.06. At 1 of the film's sites the form at charge −1 lies over 1 eV above another trap that its search found, and such sites raise the mean. At 4 of those 23 sites it rests on a form that is shallow in r²SCAN, with a filled level over the conduction edge or within 0.3 eV of it, and half or more of such forms ionised in a larger cell.", "r²SCAN": 0.5, "HSE06": 0.26, "DD-PBE0": -0.2, "HISS": -0.06, "HSE06, relaxed": 0.23}, {"member": "In:Ga:Zn = 0:2:1, cooled at 10 K/ps", "note": "Over 24 of 24 sites, with a standard error of about 0.04. At 1 of the film's sites the form at charge −1 lies over 1 eV above another trap that its search found, and such sites raise the mean.", "r²SCAN": 0.41, "HSE06": 0.16, "DD-PBE0": -0.36, "HISS": -0.13, "HSE06, relaxed": 0.14}], "agreement": {"margin": 0.08, "all methods": {"on_each_member's_sign": {"agree": 5, "disagree": 2}, "on_each_pair's_order": {"agree": 18, "disagree": 0, "too_close_to_tell": 3}}, "HSE06 against r²SCAN": {"on_each_member's_sign": {"agree": 7, "disagree": 0}, "on_each_pair's_order": {"agree": 19, "disagree": 0, "too_close_to_tell": 2}, "mean_difference": -0.196, "mean_absolute_difference_as_percent_of_the_mean_size": 22.5, "mean_absolute_difference_in_changes_between_members_as_percent_of_their_mean_size": 11.3}, "DD-PBE0 against r²SCAN": {"on_each_member's_sign": {"agree": 5, "disagree": 2}, "on_each_pair's_order": {"agree": 19, "disagree": 0, "too_close_to_tell": 2}, "mean_difference": -0.576, "mean_absolute_difference_as_percent_of_the_mean_size": 66.3, "mean_absolute_difference_in_changes_between_members_as_percent_of_their_mean_size": 39.0}, "HISS against r²SCAN": {"on_each_member's_sign": {"agree": 5, "disagree": 1, "too_close_to_tell": 1}, "on_each_pair's_order": {"agree": 18, "disagree": 0, "too_close_to_tell": 3}, "mean_difference": -0.483, "mean_absolute_difference_as_percent_of_the_mean_size": 55.6, "mean_absolute_difference_in_changes_between_members_as_percent_of_their_mean_size": 15.4}, "HSE06, relaxed against r²SCAN": {"on_each_member's_sign": {"agree": 6, "disagree": 0}, "on_each_pair's_order": {"agree": 13, "disagree": 0, "too_close_to_tell": 2}, "mean_difference": -0.24, "mean_absolute_difference_as_percent_of_the_mean_size": 29.6, "mean_absolute_difference_in_changes_between_members_as_percent_of_their_mean_size": 7.7}}}, {"quantity": "the mean over sites of the level (+1/−1) from the conduction edge once each charge has made the most downhill of its lowest few hops, if any, in eV", "methods_and_checks": ["Plane-wave PAW DFT, in periodic amorphous cells of about 72 metal atoms that a learned potential quenched and r²SCAN relaxed. r²SCAN found the structures, and the hybrids are single points there. DD-PBE0 has 1/ε∞ of exact exchange, and HISS is a double range-separated hybrid. \"HSE06, relaxed\" is no single point, but has each structure converged again in HSE06. At each charge DFT relaxed starting structures about the site, and for a full shell that stayed there a learned potential proposed more. The lowest form at the site was taken, which needn't be the lowest in the cell. Where hops were searched, it then settled, step by step, into any lower minimum that it reaches with its electrons kept, either over less than 0.2 eV or, if that minimum is no hop away, by a way no higher than its lowest hop. Values are for the settled form unless they say otherwise. Only forms with the H on metal were searched, and a hydroxyl beside trapped electrons may lie lower. Further electrons count as the defect's if a metal within 4.2 Å of the H has a good share of them, so their trap may be a new bond beside it. Some starts at −1 moved metals or an O by 1 to 3 Å to make room for one, and how fast such a form arises is unknown. The learned potential followed up only the first round of those starts, and only where that gave a new or lower form. A formation energy has the Fermi level at the conduction edge, counts O from ½O₂ and H from ½H₂ at rest, and has Kumagai and Oba's correction for a charge's images. A level (q/q′) is the Fermi level at which those charges tie. Levels are counted from the same method's conduction edge in the perfect cell, with its atoms at rest, so a negative one is in the gap and a positive one in the band. A site that has no such form, as one that traps nothing, has no value. Two sites of a cell that give the same values, as where they lead to one form, count once. The methods share their sites, so they can agree on a difference that is only the sites' scatter, and the margin is only about one standard error of a difference. From each method's conduction edge, 29 levels lay on average 0.57 eV higher in r²SCAN than in the RPA with G₀W₀'s edge, and 0.40 higher in HSE06 (19 and 14% of G₀W₀'s gap). DD-PBE0's and HISS's differed from the RPA's by 2 and 5% of it (root mean squares), though their gaps are 17% wider. In a larger sample r²SCAN's offset from the RPA was about 60% greater in Ga₂O₃ than in In-rich films, and HSE06's 35% (from seven and eight levels), so both probably understate a fall in levels with Ga. Shallow forms may ionise in a larger cell, and are commonest in films with little Ga. We found no measured thermodynamic level or formation energy of this defect in an amorphous film, so those and their trends with composition are unchecked. In crystalline ZnO, r²SCAN makes H on an O site a shallow donor, as is observed. Five of hydrogen's harmonic wavenumbers in crystalline ZnO and In₂O₃ were 5.3% from measured ones in r²SCAN (root mean square, with the stretches' anharmonicity taken out), which just misses our bar of 5%. This defect's two were 8% low and 5% high. HSE06's gap of amorphous InGaZnO₄ is 21% under measured ones, and DD-PBE0's and HISS's are 8 to 9% over."], "members": [{"member": "In:Ga:Zn = 2:0:1, cooled at 30 K/ps", "note": "Over 23 of 24 sites, with a standard error of about 0.05. It leaves out the 1 at which r²SCAN traps nothing, and so is probably too deep for the film as a whole. At 20 of those 23 sites it rests on a form that is shallow in r²SCAN, with a filled level over the conduction edge or within 0.3 eV of it, and half or more of such forms ionised in a larger cell.", "r²SCAN": 1.34, "HSE06": 1.19, "DD-PBE0": 0.9, "HISS": 0.87}, {"member": "In:Ga:Zn = 5:1:3, cooled at 10 K/ps", "note": "Over 17 of 18 sites, with a standard error of about 0.06. At 13 of those 17 sites it rests on a form that is shallow in r²SCAN, with a filled level over the conduction edge or within 0.3 eV of it, and half or more of such forms ionised in a larger cell.", "r²SCAN": 1.23, "HSE06": 1.08, "DD-PBE0": 0.76, "HISS": 0.75, "HSE06, relaxed": 1.04}, {"member": "In:Ga:Zn = 3:1:2, cooled at 10 K/ps", "note": "Over 18 of 21 sites, with a standard error of about 0.04. At 15 of those 18 sites it rests on a form that is shallow in r²SCAN, with a filled level over the conduction edge or within 0.3 eV of it, and half or more of such forms ionised in a larger cell.", "r²SCAN": 1.2, "HSE06": 1.04, "DD-PBE0": 0.71, "HISS": 0.75, "HSE06, relaxed": 1.0}, {"member": "In:Ga:Zn = 4:2:3, cooled at 10 K/ps", "note": "Over 18 of 18 sites, with a standard error of about 0.06. At 9 of those 18 sites it rests on a form that is shallow in r²SCAN, with a filled level over the conduction edge or within 0.3 eV of it, and half or more of such forms ionised in a larger cell.", "r²SCAN": 1.0, "HSE06": 0.83, "DD-PBE0": 0.46, "HISS": 0.5, "HSE06, relaxed": 0.79}, {"member": "In:Ga:Zn = 1:1:1, cooled at 10 K/ps", "note": "Over 45 of 48 sites, with a standard error of about 0.04. At 23 of those 45 sites it rests on a form that is shallow in r²SCAN, with a filled level over the conduction edge or within 0.3 eV of it, and half or more of such forms ionised in a larger cell.", "r²SCAN": 0.95, "HSE06": 0.76, "DD-PBE0": 0.37, "HISS": 0.47, "HSE06, relaxed": 0.73}, {"member": "In:Ga:Zn = 1:3:2, cooled at 10 K/ps", "note": "Over 23 of 24 sites, with a standard error of about 0.05. At 1 of the film's sites the form at charge −1 lies over 1 eV above another trap that its search found, and such sites raise the mean. At 4 of those 23 sites it rests on a form that is shallow in r²SCAN, with a filled level over the conduction edge or within 0.3 eV of it, and half or more of such forms ionised in a larger cell.", "r²SCAN": 0.62, "HSE06": 0.4, "DD-PBE0": -0.07, "HISS": 0.06, "HSE06, relaxed": 0.36}, {"member": "In:Ga:Zn = 0:2:1, cooled at 10 K/ps", "note": "Over 24 of 24 sites, with a standard error of about 0.04. At 1 of the film's sites the form at charge −1 lies over 1 eV above another trap that its search found, and such sites raise the mean.", "r²SCAN": 0.45, "HSE06": 0.21, "DD-PBE0": -0.32, "HISS": -0.1, "HSE06, relaxed": 0.18}], "agreement": {"margin": 0.09, "all methods": {"on_each_member's_sign": {"agree": 5, "disagree": 1, "too_close_to_tell": 1}, "on_each_pair's_order": {"agree": 19, "disagree": 0, "too_close_to_tell": 2}}, "HSE06 against r²SCAN": {"on_each_member's_sign": {"agree": 7, "disagree": 0}, "on_each_pair's_order": {"agree": 19, "disagree": 0, "too_close_to_tell": 2}, "mean_difference": -0.183, "mean_absolute_difference_as_percent_of_the_mean_size": 18.9, "mean_absolute_difference_in_changes_between_members_as_percent_of_their_mean_size": 10.6}, "DD-PBE0 against r²SCAN": {"on_each_member's_sign": {"agree": 5, "disagree": 1, "too_close_to_tell": 1}, "on_each_pair's_order": {"agree": 19, "disagree": 0, "too_close_to_tell": 2}, "mean_difference": -0.569, "mean_absolute_difference_as_percent_of_the_mean_size": 58.6, "mean_absolute_difference_in_changes_between_members_as_percent_of_their_mean_size": 36.7}, "HISS against r²SCAN": {"on_each_member's_sign": {"agree": 5, "disagree": 1, "too_close_to_tell": 1}, "on_each_pair's_order": {"agree": 19, "disagree": 0, "too_close_to_tell": 2}, "mean_difference": -0.499, "mean_absolute_difference_as_percent_of_the_mean_size": 51.4, "mean_absolute_difference_in_changes_between_members_as_percent_of_their_mean_size": 12.3}, "HSE06, relaxed against r²SCAN": {"on_each_member's_sign": {"agree": 6, "disagree": 0}, "on_each_pair's_order": {"agree": 13, "disagree": 0, "too_close_to_tell": 2}, "mean_difference": -0.225, "mean_absolute_difference_as_percent_of_the_mean_size": 24.8, "mean_absolute_difference_in_changes_between_members_as_percent_of_their_mean_size": 10.4}}}, {"quantity": "the mean over sites of the formation energy at charge +1, in eV", "methods_and_checks": ["Plane-wave PAW DFT, in periodic amorphous cells of about 72 metal atoms that a learned potential quenched and r²SCAN relaxed. r²SCAN found the structures, and the hybrids are single points there. DD-PBE0 has 1/ε∞ of exact exchange, and HISS is a double range-separated hybrid. \"HSE06, relaxed\" is no single point, but has each structure converged again in HSE06. At each charge DFT relaxed starting structures about the site, and for a full shell that stayed there a learned potential proposed more. The lowest form at the site was taken, which needn't be the lowest in the cell. Where hops were searched, it then settled, step by step, into any lower minimum that it reaches with its electrons kept, either over less than 0.2 eV or, if that minimum is no hop away, by a way no higher than its lowest hop. Values are for the settled form unless they say otherwise. Only forms with the H on metal were searched, and a hydroxyl beside trapped electrons may lie lower. Further electrons count as the defect's if a metal within 4.2 Å of the H has a good share of them, so their trap may be a new bond beside it. Some starts at −1 moved metals or an O by 1 to 3 Å to make room for one, and how fast such a form arises is unknown. The learned potential followed up only the first round of those starts, and only where that gave a new or lower form. A formation energy has the Fermi level at the conduction edge, counts O from ½O₂ and H from ½H₂ at rest, and has Kumagai and Oba's correction for a charge's images. A level (q/q′) is the Fermi level at which those charges tie. Levels are counted from the same method's conduction edge in the perfect cell, with its atoms at rest, so a negative one is in the gap and a positive one in the band. A site that has no such form, as one that traps nothing, has no value. Two sites of a cell that give the same values, as where they lead to one form, count once. The methods share their sites, so they can agree on a difference that is only the sites' scatter, and the margin is only about one standard error of a difference. From each method's conduction edge, 29 levels lay on average 0.57 eV higher in r²SCAN than in the RPA with G₀W₀'s edge, and 0.40 higher in HSE06 (19 and 14% of G₀W₀'s gap). DD-PBE0's and HISS's differed from the RPA's by 2 and 5% of it (root mean squares), though their gaps are 17% wider. In a larger sample r²SCAN's offset from the RPA was about 60% greater in Ga₂O₃ than in In-rich films, and HSE06's 35% (from seven and eight levels), so both probably understate a fall in levels with Ga. Shallow forms may ionise in a larger cell, and are commonest in films with little Ga. We found no measured thermodynamic level or formation energy of this defect in an amorphous film, so those and their trends with composition are unchecked. In crystalline ZnO, r²SCAN makes H on an O site a shallow donor, as is observed. Five of hydrogen's harmonic wavenumbers in crystalline ZnO and In₂O₃ were 5.3% from measured ones in r²SCAN (root mean square, with the stretches' anharmonicity taken out), which just misses our bar of 5%. This defect's two were 8% low and 5% high. HSE06's gap of amorphous InGaZnO₄ is 21% under measured ones, and DD-PBE0's and HISS's are 8 to 9% over."], "members": [{"member": "In:Ga:Zn = 2:0:1, cooled at 30 K/ps", "note": "Over 21 of 24 sites, with a standard error of about 0.06.", "r²SCAN": 2.38, "HSE06": 2.36, "DD-PBE0": 2.65, "HISS": 2.95, "HSE06, relaxed": 2.41}, {"member": "In:Ga:Zn = 5:1:3, cooled at 10 K/ps", "note": "Over 16 of 18 sites, with a standard error of about 0.09.", "r²SCAN": 2.85, "HSE06": 2.86, "DD-PBE0": 3.19, "HISS": 3.5, "HSE06, relaxed": 2.9}, {"member": "In:Ga:Zn = 3:1:2, cooled at 10 K/ps", "note": "Over 20 of 21 sites, with a standard error of about 0.06.", "r²SCAN": 2.74, "HSE06": 2.74, "DD-PBE0": 3.09, "HISS": 3.33, "HSE06, relaxed": 2.78}, {"member": "In:Ga:Zn = 4:2:3, cooled at 10 K/ps", "note": "Over 18 of 18 sites, with a standard error of about 0.07.", "r²SCAN": 3.0, "HSE06": 3.02, "DD-PBE0": 3.4, "HISS": 3.61, "HSE06, relaxed": 3.06}, {"member": "In:Ga:Zn = 1:1:1, cooled at 10 K/ps", "note": "Over 46 of 48 sites, with a standard error of about 0.05.", "r²SCAN": 3.04, "HSE06": 3.08, "DD-PBE0": 3.51, "HISS": 3.67, "HSE06, relaxed": 3.11}, {"member": "In:Ga:Zn = 1:3:2, cooled at 10 K/ps", "note": "Over 24 of 24 sites, with a standard error of about 0.10.", "r²SCAN": 3.63, "HSE06": 3.76, "DD-PBE0": 4.29, "HISS": 4.44, "HSE06, relaxed": 3.79}, {"member": "In:Ga:Zn = 0:2:1, cooled at 10 K/ps", "note": "Over 24 of 24 sites, with a standard error of about 0.09.", "r²SCAN": 3.77, "HSE06": 3.91, "DD-PBE0": 4.52, "HISS": 4.53, "HSE06, relaxed": 3.93}], "agreement": {"margin": 0.14, "all methods": {"on_each_member's_sign": {"agree": 7, "disagree": 0}, "on_each_pair's_order": {"agree": 17, "disagree": 0, "too_close_to_tell": 4}}, "HSE06 against r²SCAN": {"on_each_member's_sign": {"agree": 7, "disagree": 0}, "on_each_pair's_order": {"agree": 18, "disagree": 0, "too_close_to_tell": 3}, "mean_difference": 0.0457, "mean_absolute_difference_as_percent_of_the_mean_size": 1.7, "mean_absolute_difference_in_changes_between_members_as_percent_of_their_mean_size": 12.5}, "DD-PBE0 against r²SCAN": {"on_each_member's_sign": {"agree": 7, "disagree": 0}, "on_each_pair's_order": {"agree": 18, "disagree": 0, "too_close_to_tell": 3}, "mean_difference": 0.463, "mean_absolute_difference_as_percent_of_the_mean_size": 15.1, "mean_absolute_difference_in_changes_between_members_as_percent_of_their_mean_size": 35.8}, "HISS against r²SCAN": {"on_each_member's_sign": {"agree": 7, "disagree": 0}, "on_each_pair's_order": {"agree": 17, "disagree": 0, "too_close_to_tell": 4}, "mean_difference": 0.66, "mean_absolute_difference_as_percent_of_the_mean_size": 21.6, "mean_absolute_difference_in_changes_between_members_as_percent_of_their_mean_size": 17.9}, "HSE06, relaxed against r²SCAN": {"on_each_member's_sign": {"agree": 7, "disagree": 0}, "on_each_pair's_order": {"agree": 18, "disagree": 0, "too_close_to_tell": 3}, "mean_difference": 0.0814, "mean_absolute_difference_as_percent_of_the_mean_size": 2.7, "mean_absolute_difference_in_changes_between_members_as_percent_of_their_mean_size": 10.6}}}, {"quantity": "the mean over sites of the formation energy at charge −1, in eV", "methods_and_checks": ["Plane-wave PAW DFT, in periodic amorphous cells of about 72 metal atoms that a learned potential quenched and r²SCAN relaxed. r²SCAN found the structures, and the hybrids are single points there. DD-PBE0 has 1/ε∞ of exact exchange, and HISS is a double range-separated hybrid. \"HSE06, relaxed\" is no single point, but has each structure converged again in HSE06. At each charge DFT relaxed starting structures about the site, and for a full shell that stayed there a learned potential proposed more. The lowest form at the site was taken, which needn't be the lowest in the cell. Where hops were searched, it then settled, step by step, into any lower minimum that it reaches with its electrons kept, either over less than 0.2 eV or, if that minimum is no hop away, by a way no higher than its lowest hop. Values are for the settled form unless they say otherwise. Only forms with the H on metal were searched, and a hydroxyl beside trapped electrons may lie lower. Further electrons count as the defect's if a metal within 4.2 Å of the H has a good share of them, so their trap may be a new bond beside it. Some starts at −1 moved metals or an O by 1 to 3 Å to make room for one, and how fast such a form arises is unknown. The learned potential followed up only the first round of those starts, and only where that gave a new or lower form. A formation energy has the Fermi level at the conduction edge, counts O from ½O₂ and H from ½H₂ at rest, and has Kumagai and Oba's correction for a charge's images. A level (q/q′) is the Fermi level at which those charges tie. Levels are counted from the same method's conduction edge in the perfect cell, with its atoms at rest, so a negative one is in the gap and a positive one in the band. A site that has no such form, as one that traps nothing, has no value. Two sites of a cell that give the same values, as where they lead to one form, count once. The methods share their sites, so they can agree on a difference that is only the sites' scatter, and the margin is only about one standard error of a difference. From each method's conduction edge, 29 levels lay on average 0.57 eV higher in r²SCAN than in the RPA with G₀W₀'s edge, and 0.40 higher in HSE06 (19 and 14% of G₀W₀'s gap). DD-PBE0's and HISS's differed from the RPA's by 2 and 5% of it (root mean squares), though their gaps are 17% wider. In a larger sample r²SCAN's offset from the RPA was about 60% greater in Ga₂O₃ than in In-rich films, and HSE06's 35% (from seven and eight levels), so both probably understate a fall in levels with Ga. Shallow forms may ionise in a larger cell, and are commonest in films with little Ga. We found no measured thermodynamic level or formation energy of this defect in an amorphous film, so those and their trends with composition are unchecked. In crystalline ZnO, r²SCAN makes H on an O site a shallow donor, as is observed. Five of hydrogen's harmonic wavenumbers in crystalline ZnO and In₂O₃ were 5.3% from measured ones in r²SCAN (root mean square, with the stretches' anharmonicity taken out), which just misses our bar of 5%. This defect's two were 8% low and 5% high. HSE06's gap of amorphous InGaZnO₄ is 21% under measured ones, and DD-PBE0's and HISS's are 8 to 9% over."], "members": [{"member": "In:Ga:Zn = 2:0:1, cooled at 30 K/ps", "note": "Over 19 of 24 sites, with a standard error of about 0.11. At 16 of those 19 sites it rests on a form that is shallow in r²SCAN, with a filled level over the conduction edge or within 0.3 eV of it, and half or more of such forms ionised in a larger cell.", "r²SCAN": 4.75, "HSE06": 4.4, "DD-PBE0": 4.12, "HISS": 4.44, "HSE06, relaxed": 4.36}, {"member": "In:Ga:Zn = 5:1:3, cooled at 10 K/ps", "note": "Over 18 of 18 sites, with a standard error of about 0.07. At 13 of those 18 sites it rests on a form that is shallow in r²SCAN, with a filled level over the conduction edge or within 0.3 eV of it, and half or more of such forms ionised in a larger cell.", "r²SCAN": 4.97, "HSE06": 4.63, "DD-PBE0": 4.33, "HISS": 4.69, "HSE06, relaxed": 4.59}, {"member": "In:Ga:Zn = 3:1:2, cooled at 10 K/ps", "note": "Over 20 of 21 sites, with a standard error of about 0.09. At 15 of those 20 sites it rests on a form that is shallow in r²SCAN, with a filled level over the conduction edge or within 0.3 eV of it, and half or more of such forms ionised in a larger cell.", "r²SCAN": 4.94, "HSE06": 4.59, "DD-PBE0": 4.29, "HISS": 4.64, "HSE06, relaxed": 4.55}, {"member": "In:Ga:Zn = 4:2:3, cooled at 10 K/ps", "note": "Over 18 of 18 sites, with a standard error of about 0.12. At 9 of those 18 sites it rests on a form that is shallow in r²SCAN, with a filled level over the conduction edge or within 0.3 eV of it, and half or more of such forms ionised in a larger cell.", "r²SCAN": 4.8, "HSE06": 4.43, "DD-PBE0": 4.1, "HISS": 4.46, "HSE06, relaxed": 4.39}, {"member": "In:Ga:Zn = 1:1:1, cooled at 10 K/ps", "note": "Over 47 of 48 sites, with a standard error of about 0.07. At 25 of those 47 sites it rests on a form that is shallow in r²SCAN, with a filled level over the conduction edge or within 0.3 eV of it, and half or more of such forms ionised in a larger cell.", "r²SCAN": 4.81, "HSE06": 4.46, "DD-PBE0": 4.11, "HISS": 4.51, "HSE06, relaxed": 4.42}, {"member": "In:Ga:Zn = 1:3:2, cooled at 10 K/ps", "note": "Over 23 of 24 sites, with a standard error of about 0.09. At 1 of the film's sites the form at charge −1 lies over 1 eV above another trap that its search found, and such sites raise the mean. At 4 of those 23 sites it rests on a form that is shallow in r²SCAN, with a filled level over the conduction edge or within 0.3 eV of it, and half or more of such forms ionised in a larger cell.", "r²SCAN": 4.65, "HSE06": 4.29, "DD-PBE0": 3.89, "HISS": 4.33, "HSE06, relaxed": 4.25}, {"member": "In:Ga:Zn = 0:2:1, cooled at 10 K/ps", "note": "Over 24 of 24 sites, with a standard error of about 0.07. At 1 of the film's sites the form at charge −1 lies over 1 eV above another trap that its search found, and such sites raise the mean.", "r²SCAN": 4.59, "HSE06": 4.23, "DD-PBE0": 3.79, "HISS": 4.26, "HSE06, relaxed": 4.21}], "agreement": {"margin": 0.17, "all methods": {"on_each_member's_sign": {"agree": 7, "disagree": 0}, "on_each_pair's_order": {"agree": 7, "disagree": 0, "too_close_to_tell": 14}}, "HSE06 against r²SCAN": {"on_each_member's_sign": {"agree": 7, "disagree": 0}, "on_each_pair's_order": {"agree": 8, "disagree": 0, "too_close_to_tell": 13}, "mean_difference": -0.354, "mean_absolute_difference_as_percent_of_the_mean_size": 7.4, "mean_absolute_difference_in_changes_between_members_as_percent_of_their_mean_size": null}, "DD-PBE0 against r²SCAN": {"on_each_member's_sign": {"agree": 7, "disagree": 0}, "on_each_pair's_order": {"agree": 7, "disagree": 0, "too_close_to_tell": 14}, "mean_difference": -0.697, "mean_absolute_difference_as_percent_of_the_mean_size": 14.6, "mean_absolute_difference_in_changes_between_members_as_percent_of_their_mean_size": null}, "HISS against r²SCAN": {"on_each_member's_sign": {"agree": 7, "disagree": 0}, "on_each_pair's_order": {"agree": 8, "disagree": 0, "too_close_to_tell": 13}, "mean_difference": -0.311, "mean_absolute_difference_as_percent_of_the_mean_size": 6.5, "mean_absolute_difference_in_changes_between_members_as_percent_of_their_mean_size": null}, "HSE06, relaxed against r²SCAN": {"on_each_member's_sign": {"agree": 7, "disagree": 0}, "on_each_pair's_order": {"agree": 8, "disagree": 0, "too_close_to_tell": 13}, "mean_difference": -0.391, "mean_absolute_difference_as_percent_of_the_mean_size": 8.2, "mean_absolute_difference_in_changes_between_members_as_percent_of_their_mean_size": null}}}, {"quantity": "the mean over sites of the trapped electrons' Kohn–Sham level, where it's the highest filled one, at charge −1, from the conduction edge, in eV", "methods_and_checks": ["Plane-wave PAW DFT, in periodic amorphous cells of about 72 metal atoms that a learned potential quenched and r²SCAN relaxed. r²SCAN found the structures, and the hybrids are single points there. DD-PBE0 has 1/ε∞ of exact exchange, and HISS is a double range-separated hybrid. \"HSE06, relaxed\" is no single point, but has each structure converged again in HSE06. At each charge DFT relaxed starting structures about the site, and for a full shell that stayed there a learned potential proposed more. The lowest form at the site was taken, which needn't be the lowest in the cell. Where hops were searched, it then settled, step by step, into any lower minimum that it reaches with its electrons kept, either over less than 0.2 eV or, if that minimum is no hop away, by a way no higher than its lowest hop. Values are for the settled form unless they say otherwise. Only forms with the H on metal were searched, and a hydroxyl beside trapped electrons may lie lower. Further electrons count as the defect's if a metal within 4.2 Å of the H has a good share of them, so their trap may be a new bond beside it. Some starts at −1 moved metals or an O by 1 to 3 Å to make room for one, and how fast such a form arises is unknown. The learned potential followed up only the first round of those starts, and only where that gave a new or lower form. A formation energy has the Fermi level at the conduction edge, counts O from ½O₂ and H from ½H₂ at rest, and has Kumagai and Oba's correction for a charge's images. A level (q/q′) is the Fermi level at which those charges tie. Levels are counted from the same method's conduction edge in the perfect cell, with its atoms at rest, so a negative one is in the gap and a positive one in the band. A site that has no such form, as one that traps nothing, has no value. Two sites of a cell that give the same values, as where they lead to one form, count once. The methods share their sites, so they can agree on a difference that is only the sites' scatter, and the margin is only about one standard error of a difference. From each method's conduction edge, 29 levels lay on average 0.57 eV higher in r²SCAN than in the RPA with G₀W₀'s edge, and 0.40 higher in HSE06 (19 and 14% of G₀W₀'s gap). DD-PBE0's and HISS's differed from the RPA's by 2 and 5% of it (root mean squares), though their gaps are 17% wider. In a larger sample r²SCAN's offset from the RPA was about 60% greater in Ga₂O₃ than in In-rich films, and HSE06's 35% (from seven and eight levels), so both probably understate a fall in levels with Ga. Shallow forms may ionise in a larger cell, and are commonest in films with little Ga. We found no measured thermodynamic level or formation energy of this defect in an amorphous film, so those and their trends with composition are unchecked. In crystalline ZnO, r²SCAN makes H on an O site a shallow donor, as is observed. Five of hydrogen's harmonic wavenumbers in crystalline ZnO and In₂O₃ were 5.3% from measured ones in r²SCAN (root mean square, with the stretches' anharmonicity taken out), which just misses our bar of 5%. This defect's two were 8% low and 5% high. HSE06's gap of amorphous InGaZnO₄ is 21% under measured ones, and DD-PBE0's and HISS's are 8 to 9% over."], "members": [{"member": "In:Ga:Zn = 2:0:1, cooled at 30 K/ps", "note": "Over 19 of 24 sites, with a standard error of about 0.08. It leaves out any site whose level is buried in the valence band in one of these methods, and so may be too shallow. At 16 of those 19 sites it rests on a form that is shallow in r²SCAN, with a filled level over the conduction edge or within 0.3 eV of it, and half or more of such forms ionised in a larger cell.", "r²SCAN": -0.02, "HSE06": -0.54, "DD-PBE0": -1.16, "HISS": -1.03, "HSE06, relaxed": -0.67}, {"member": "In:Ga:Zn = 5:1:3, cooled at 10 K/ps", "note": "Over 17 of 18 sites, with a standard error of about 0.06. It leaves out any site whose level is buried in the valence band in one of these methods, and so may be too shallow. At 13 of those 17 sites it rests on a form that is shallow in r²SCAN, with a filled level over the conduction edge or within 0.3 eV of it, and half or more of such forms ionised in a larger cell.", "r²SCAN": -0.12, "HSE06": -0.67, "DD-PBE0": -1.36, "HISS": -1.18, "HSE06, relaxed": -0.77}, {"member": "In:Ga:Zn = 3:1:2, cooled at 10 K/ps", "note": "Over 20 of 21 sites, with a standard error of about 0.09. It leaves out any site whose level is buried in the valence band in one of these methods, and so may be too shallow. At 15 of those 20 sites it rests on a form that is shallow in r²SCAN, with a filled level over the conduction edge or within 0.3 eV of it, and half or more of such forms ionised in a larger cell.", "r²SCAN": -0.06, "HSE06": -0.58, "DD-PBE0": -1.3, "HISS": -1.06, "HSE06, relaxed": -0.71}, {"member": "In:Ga:Zn = 4:2:3, cooled at 10 K/ps", "note": "Over 18 of 18 sites, with a standard error of about 0.08. It leaves out any site whose level is buried in the valence band in one of these methods, and so may be too shallow. At 9 of those 18 sites it rests on a form that is shallow in r²SCAN, with a filled level over the conduction edge or within 0.3 eV of it, and half or more of such forms ionised in a larger cell.", "r²SCAN": -0.26, "HSE06": -0.86, "DD-PBE0": -1.64, "HISS": -1.39, "HSE06, relaxed": -0.94}, {"member": "In:Ga:Zn = 1:1:1, cooled at 10 K/ps", "note": "Over 46 of 48 sites, with a standard error of about 0.06. It leaves out any site whose level is buried in the valence band in one of these methods, and so may be too shallow. At 25 of those 46 sites it rests on a form that is shallow in r²SCAN, with a filled level over the conduction edge or within 0.3 eV of it, and half or more of such forms ionised in a larger cell.", "r²SCAN": -0.3, "HSE06": -0.9, "DD-PBE0": -1.74, "HISS": -1.41, "HSE06, relaxed": -0.98}, {"member": "In:Ga:Zn = 1:3:2, cooled at 10 K/ps", "note": "Over 22 of 24 sites, with a standard error of about 0.09. It leaves out any site whose level is buried in the valence band in one of these methods, and so may be too shallow. At 4 of those 22 sites it rests on a form that is shallow in r²SCAN, with a filled level over the conduction edge or within 0.3 eV of it, and half or more of such forms ionised in a larger cell.", "r²SCAN": -0.72, "HSE06": -1.42, "DD-PBE0": -2.43, "HISS": -2.01, "HSE06, relaxed": -1.47}, {"member": "In:Ga:Zn = 0:2:1, cooled at 10 K/ps", "note": "Over 24 of 24 sites, with a standard error of about 0.07. It leaves out any site whose level is buried in the valence band in one of these methods, and so may be too shallow.", "r²SCAN": -1.06, "HSE06": -1.83, "DD-PBE0": -3.02, "HISS": -2.47, "HSE06, relaxed": -1.83}], "agreement": {"margin": 0.13, "all methods": {"on_each_member's_sign": {"agree": 4, "disagree": 0, "too_close_to_tell": 3}, "on_each_pair's_order": {"agree": 17, "disagree": 0, "too_close_to_tell": 4}}, "HSE06 against r²SCAN": {"on_each_member's_sign": {"agree": 4, "disagree": 0, "too_close_to_tell": 3}, "on_each_pair's_order": {"agree": 17, "disagree": 0, "too_close_to_tell": 4}, "mean_difference": -0.609, "mean_absolute_difference_as_percent_of_the_mean_size": 167.7, "mean_absolute_difference_in_changes_between_members_as_percent_of_their_mean_size": 25.1}, "DD-PBE0 against r²SCAN": {"on_each_member's_sign": {"agree": 4, "disagree": 0, "too_close_to_tell": 3}, "on_each_pair's_order": {"agree": 17, "disagree": 0, "too_close_to_tell": 4}, "mean_difference": -1.44, "mean_absolute_difference_as_percent_of_the_mean_size": 398.0, "mean_absolute_difference_in_changes_between_members_as_percent_of_their_mean_size": 77.9}, "HISS against r²SCAN": {"on_each_member's_sign": {"agree": 4, "disagree": 0, "too_close_to_tell": 3}, "on_each_pair's_order": {"agree": 17, "disagree": 0, "too_close_to_tell": 4}, "mean_difference": -1.14, "mean_absolute_difference_as_percent_of_the_mean_size": 315.4, "mean_absolute_difference_in_changes_between_members_as_percent_of_their_mean_size": 40.3}, "HSE06, relaxed against r²SCAN": {"on_each_member's_sign": {"agree": 4, "disagree": 0, "too_close_to_tell": 3}, "on_each_pair's_order": {"agree": 17, "disagree": 0, "too_close_to_tell": 4}, "mean_difference": -0.69, "mean_absolute_difference_as_percent_of_the_mean_size": 190.2, "mean_absolute_difference_in_changes_between_members_as_percent_of_their_mean_size": 12.8}}}, {"quantity": "the mean over sites of the energy of filling the same site's vacancy from H₂, from charge 0 to +1, for each H and with electrons at the conduction edge, in eV", "methods_and_checks": ["Plane-wave PAW DFT, in periodic amorphous cells of about 72 metal atoms that a learned potential quenched and r²SCAN relaxed. r²SCAN found the structures, and the hybrids are single points there. DD-PBE0 has 1/ε∞ of exact exchange, and HISS is a double range-separated hybrid. \"HSE06, relaxed\" is no single point, but has each structure converged again in HSE06. At each charge DFT relaxed starting structures about the site, and for a full shell that stayed there a learned potential proposed more. The lowest form at the site was taken, which needn't be the lowest in the cell. Where hops were searched, it then settled, step by step, into any lower minimum that it reaches with its electrons kept, either over less than 0.2 eV or, if that minimum is no hop away, by a way no higher than its lowest hop. Values are for the settled form unless they say otherwise. Only forms with the H on metal were searched, and a hydroxyl beside trapped electrons may lie lower. Further electrons count as the defect's if a metal within 4.2 Å of the H has a good share of them, so their trap may be a new bond beside it. Some starts at −1 moved metals or an O by 1 to 3 Å to make room for one, and how fast such a form arises is unknown. The learned potential followed up only the first round of those starts, and only where that gave a new or lower form. A formation energy has the Fermi level at the conduction edge, counts O from ½O₂ and H from ½H₂ at rest, and has Kumagai and Oba's correction for a charge's images. A level (q/q′) is the Fermi level at which those charges tie. Levels are counted from the same method's conduction edge in the perfect cell, with its atoms at rest, so a negative one is in the gap and a positive one in the band. A site that has no such form, as one that traps nothing, has no value. Two sites of a cell that give the same values, as where they lead to one form, count once. The methods share their sites, so they can agree on a difference that is only the sites' scatter, and the margin is only about one standard error of a difference. From each method's conduction edge, 29 levels lay on average 0.57 eV higher in r²SCAN than in the RPA with G₀W₀'s edge, and 0.40 higher in HSE06 (19 and 14% of G₀W₀'s gap). DD-PBE0's and HISS's differed from the RPA's by 2 and 5% of it (root mean squares), though their gaps are 17% wider. In a larger sample r²SCAN's offset from the RPA was about 60% greater in Ga₂O₃ than in In-rich films, and HSE06's 35% (from seven and eight levels), so both probably understate a fall in levels with Ga. Shallow forms may ionise in a larger cell, and are commonest in films with little Ga. We found no measured thermodynamic level or formation energy of this defect in an amorphous film, so those and their trends with composition are unchecked. In crystalline ZnO, r²SCAN makes H on an O site a shallow donor, as is observed. Five of hydrogen's harmonic wavenumbers in crystalline ZnO and In₂O₃ were 5.3% from measured ones in r²SCAN (root mean square, with the stretches' anharmonicity taken out), which just misses our bar of 5%. This defect's two were 8% low and 5% high. HSE06's gap of amorphous InGaZnO₄ is 21% under measured ones, and DD-PBE0's and HISS's are 8 to 9% over."], "members": [{"member": "In:Ga:Zn = 2:0:1, cooled at 30 K/ps", "note": "Over 17 of 24 sites, with a standard error of about 0.11.", "r²SCAN": -0.9, "HSE06": -0.7, "DD-PBE0": -0.42, "HISS": -0.55}, {"member": "In:Ga:Zn = 5:1:3, cooled at 10 K/ps", "note": "Over 13 of 18 sites, with a standard error of about 0.09.", "r²SCAN": -0.79, "HSE06": -0.58, "DD-PBE0": -0.28, "HISS": -0.45, "HSE06, relaxed": -0.54}, {"member": "In:Ga:Zn = 3:1:2, cooled at 10 K/ps", "note": "Over 14 of 21 sites, with a standard error of about 0.13.", "r²SCAN": -0.78, "HSE06": -0.56, "DD-PBE0": -0.25, "HISS": -0.4, "HSE06, relaxed": -0.52}, {"member": "In:Ga:Zn = 4:2:3, cooled at 10 K/ps", "note": "Over 16 of 18 sites, with a standard error of about 0.08.", "r²SCAN": -0.63, "HSE06": -0.42, "DD-PBE0": -0.09, "HISS": -0.31, "HSE06, relaxed": -0.37}, {"member": "In:Ga:Zn = 1:1:1, cooled at 10 K/ps", "note": "Over 43 of 48 sites, with a standard error of about 0.06.", "r²SCAN": -0.74, "HSE06": -0.52, "DD-PBE0": -0.16, "HISS": -0.39, "HSE06, relaxed": -0.49}, {"member": "In:Ga:Zn = 1:3:2, cooled at 10 K/ps", "note": "Over 21 of 24 sites, with a standard error of about 0.11.", "r²SCAN": -0.3, "HSE06": 0.0, "DD-PBE0": 0.43, "HISS": 0.25, "HSE06, relaxed": 0.03}, {"member": "In:Ga:Zn = 0:2:1, cooled at 10 K/ps", "note": "Over 21 of 24 sites, with a standard error of about 0.08.", "r²SCAN": -0.16, "HSE06": 0.14, "DD-PBE0": 0.62, "HISS": 0.36, "HSE06, relaxed": 0.17}], "agreement": {"margin": 0.18, "all methods": {"on_each_member's_sign": {"agree": 3, "disagree": 1, "too_close_to_tell": 3}, "on_each_pair's_order": {"agree": 11, "disagree": 0, "too_close_to_tell": 10}}, "HSE06 against r²SCAN": {"on_each_member's_sign": {"agree": 5, "disagree": 0, "too_close_to_tell": 2}, "on_each_pair's_order": {"agree": 11, "disagree": 0, "too_close_to_tell": 10}, "mean_difference": 0.237, "mean_absolute_difference_as_percent_of_the_mean_size": 38.6, "mean_absolute_difference_in_changes_between_members_as_percent_of_their_mean_size": 14.6}, "DD-PBE0 against r²SCAN": {"on_each_member's_sign": {"agree": 3, "disagree": 1, "too_close_to_tell": 3}, "on_each_pair's_order": {"agree": 11, "disagree": 0, "too_close_to_tell": 10}, "mean_difference": 0.593, "mean_absolute_difference_as_percent_of_the_mean_size": 96.5, "mean_absolute_difference_in_changes_between_members_as_percent_of_their_mean_size": 41.5}, "HISS against r²SCAN": {"on_each_member's_sign": {"agree": 5, "disagree": 1, "too_close_to_tell": 1}, "on_each_pair's_order": {"agree": 11, "disagree": 0, "too_close_to_tell": 10}, "mean_difference": 0.401, "mean_absolute_difference_as_percent_of_the_mean_size": 65.3, "mean_absolute_difference_in_changes_between_members_as_percent_of_their_mean_size": 32.2}, "HSE06, relaxed against r²SCAN": {"on_each_member's_sign": {"agree": 4, "disagree": 0, "too_close_to_tell": 2}, "on_each_pair's_order": {"agree": 8, "disagree": 0, "too_close_to_tell": 7}, "mean_difference": 0.28, "mean_absolute_difference_as_percent_of_the_mean_size": 49.4, "mean_absolute_difference_in_changes_between_members_as_percent_of_their_mean_size": 13.6}}}, {"quantity": "the mean over sites of the energy of filling the same site's vacancy from H₂, from charge +2 to +1, for each H and with electrons at the conduction edge, in eV", "methods_and_checks": ["Plane-wave PAW DFT, in periodic amorphous cells of about 72 metal atoms that a learned potential quenched and r²SCAN relaxed. r²SCAN found the structures, and the hybrids are single points there. DD-PBE0 has 1/ε∞ of exact exchange, and HISS is a double range-separated hybrid. \"HSE06, relaxed\" is no single point, but has each structure converged again in HSE06. At each charge DFT relaxed starting structures about the site, and for a full shell that stayed there a learned potential proposed more. The lowest form at the site was taken, which needn't be the lowest in the cell. Where hops were searched, it then settled, step by step, into any lower minimum that it reaches with its electrons kept, either over less than 0.2 eV or, if that minimum is no hop away, by a way no higher than its lowest hop. Values are for the settled form unless they say otherwise. Only forms with the H on metal were searched, and a hydroxyl beside trapped electrons may lie lower. Further electrons count as the defect's if a metal within 4.2 Å of the H has a good share of them, so their trap may be a new bond beside it. Some starts at −1 moved metals or an O by 1 to 3 Å to make room for one, and how fast such a form arises is unknown. The learned potential followed up only the first round of those starts, and only where that gave a new or lower form. A formation energy has the Fermi level at the conduction edge, counts O from ½O₂ and H from ½H₂ at rest, and has Kumagai and Oba's correction for a charge's images. A level (q/q′) is the Fermi level at which those charges tie. Levels are counted from the same method's conduction edge in the perfect cell, with its atoms at rest, so a negative one is in the gap and a positive one in the band. A site that has no such form, as one that traps nothing, has no value. Two sites of a cell that give the same values, as where they lead to one form, count once. The methods share their sites, so they can agree on a difference that is only the sites' scatter, and the margin is only about one standard error of a difference. From each method's conduction edge, 29 levels lay on average 0.57 eV higher in r²SCAN than in the RPA with G₀W₀'s edge, and 0.40 higher in HSE06 (19 and 14% of G₀W₀'s gap). DD-PBE0's and HISS's differed from the RPA's by 2 and 5% of it (root mean squares), though their gaps are 17% wider. In a larger sample r²SCAN's offset from the RPA was about 60% greater in Ga₂O₃ than in In-rich films, and HSE06's 35% (from seven and eight levels), so both probably understate a fall in levels with Ga. Shallow forms may ionise in a larger cell, and are commonest in films with little Ga. We found no measured thermodynamic level or formation energy of this defect in an amorphous film, so those and their trends with composition are unchecked. In crystalline ZnO, r²SCAN makes H on an O site a shallow donor, as is observed. Five of hydrogen's harmonic wavenumbers in crystalline ZnO and In₂O₃ were 5.3% from measured ones in r²SCAN (root mean square, with the stretches' anharmonicity taken out), which just misses our bar of 5%. This defect's two were 8% low and 5% high. HSE06's gap of amorphous InGaZnO₄ is 21% under measured ones, and DD-PBE0's and HISS's are 8 to 9% over."], "members": [{"member": "In:Ga:Zn = 2:0:1, cooled at 30 K/ps", "note": "Over 23 of 24 sites, with a standard error of about 0.11.", "r²SCAN": 0.25, "HSE06": 0.09, "DD-PBE0": -0.2, "HISS": -0.35}, {"member": "In:Ga:Zn = 5:1:3, cooled at 10 K/ps", "note": "Over 12 of 18 sites, with a standard error of about 0.08.", "r²SCAN": 0.02, "HSE06": -0.13, "DD-PBE0": -0.46, "HISS": -0.59, "HSE06, relaxed": -0.16}, {"member": "In:Ga:Zn = 3:1:2, cooled at 10 K/ps", "note": "Over 17 of 21 sites, with a standard error of about 0.12.", "r²SCAN": -0.05, "HSE06": -0.15, "DD-PBE0": -0.5, "HISS": -0.55, "HSE06, relaxed": -0.19}, {"member": "In:Ga:Zn = 4:2:3, cooled at 10 K/ps", "note": "Over 13 of 18 sites, with a standard error of about 0.09.", "r²SCAN": -0.25, "HSE06": -0.44, "DD-PBE0": -0.83, "HISS": -0.95, "HSE06, relaxed": -0.46}, {"member": "In:Ga:Zn = 1:1:1, cooled at 10 K/ps", "note": "Over 40 of 48 sites, with a standard error of about 0.07.", "r²SCAN": -0.31, "HSE06": -0.48, "DD-PBE0": -0.91, "HISS": -0.95, "HSE06, relaxed": -0.51}, {"member": "In:Ga:Zn = 1:3:2, cooled at 10 K/ps", "note": "Over 21 of 24 sites, with a standard error of about 0.14.", "r²SCAN": -0.56, "HSE06": -0.79, "DD-PBE0": -1.29, "HISS": -1.26, "HSE06, relaxed": -0.81}, {"member": "In:Ga:Zn = 0:2:1, cooled at 10 K/ps", "note": "Over 20 of 24 sites, with a standard error of about 0.11.", "r²SCAN": -0.71, "HSE06": -0.92, "DD-PBE0": -1.5, "HISS": -1.37, "HSE06, relaxed": -0.94}], "agreement": {"margin": 0.19, "all methods": {"on_each_member's_sign": {"agree": 4, "disagree": 1, "too_close_to_tell": 2}, "on_each_pair's_order": {"agree": 18, "disagree": 0, "too_close_to_tell": 3}}, "HSE06 against r²SCAN": {"on_each_member's_sign": {"agree": 4, "disagree": 0, "too_close_to_tell": 3}, "on_each_pair's_order": {"agree": 18, "disagree": 0, "too_close_to_tell": 3}, "mean_difference": -0.173, "mean_absolute_difference_as_percent_of_the_mean_size": 56.3, "mean_absolute_difference_in_changes_between_members_as_percent_of_their_mean_size": 12.6}, "DD-PBE0 against r²SCAN": {"on_each_member's_sign": {"agree": 4, "disagree": 1, "too_close_to_tell": 2}, "on_each_pair's_order": {"agree": 18, "disagree": 0, "too_close_to_tell": 3}, "mean_difference": -0.583, "mean_absolute_difference_as_percent_of_the_mean_size": 189.8, "mean_absolute_difference_in_changes_between_members_as_percent_of_their_mean_size": 39.5}, "HISS against r²SCAN": {"on_each_member's_sign": {"agree": 4, "disagree": 1, "too_close_to_tell": 2}, "on_each_pair's_order": {"agree": 18, "disagree": 0, "too_close_to_tell": 3}, "mean_difference": -0.63, "mean_absolute_difference_as_percent_of_the_mean_size": 205.1, "mean_absolute_difference_in_changes_between_members_as_percent_of_their_mean_size": 19.8}, "HSE06, relaxed against r²SCAN": {"on_each_member's_sign": {"agree": 4, "disagree": 0, "too_close_to_tell": 2}, "on_each_pair's_order": {"agree": 12, "disagree": 0, "too_close_to_tell": 3}, "mean_difference": -0.202, "mean_absolute_difference_as_percent_of_the_mean_size": 63.7, "mean_absolute_difference_in_changes_between_members_as_percent_of_their_mean_size": 13.5}}}, {"quantity": "the mean over sites of the barrier of the lowest hop found at charge +1 (from H on metal to a hydroxyl), in eV", "methods_and_checks": ["Plane-wave PAW DFT, in periodic amorphous cells of about 72 metal atoms that a learned potential quenched and r²SCAN relaxed. r²SCAN found the structures, and the hybrids are single points there. DD-PBE0 has 1/ε∞ of exact exchange, and HISS is a double range-separated hybrid. \"HSE06, relaxed\" is no single point, but has each structure converged again in HSE06. At each charge DFT relaxed starting structures about the site, and for a full shell that stayed there a learned potential proposed more. The lowest form at the site was taken, which needn't be the lowest in the cell. Where hops were searched, it then settled, step by step, into any lower minimum that it reaches with its electrons kept, either over less than 0.2 eV or, if that minimum is no hop away, by a way no higher than its lowest hop. Values are for the settled form unless they say otherwise. Only forms with the H on metal were searched, and a hydroxyl beside trapped electrons may lie lower. Further electrons count as the defect's if a metal within 4.2 Å of the H has a good share of them, so their trap may be a new bond beside it. Some starts at −1 moved metals or an O by 1 to 3 Å to make room for one, and how fast such a form arises is unknown. The learned potential followed up only the first round of those starts, and only where that gave a new or lower form. A hop moves an O or H by over 1.5 Å to another site, or changes what an H is bonded to. It keeps any trapped electrons at every minimum and saddle on its way, and in r²SCAN has a barrier back of at least 0.15 eV. Its barrier is r²SCAN's highest saddle over the start, with no zero-point energy or correction for images. Where it has several, those within 0.1 eV of that one were tested too, and some lower ones, as where its prefactor is large. Its rate adds the waiting time over any of them that lengthens the wait by a quarter or more in some method. An untested one may still be the slowest. A rate is along that one way, and counts no time in any minimum but the start. A hop's end may fall further. A single hop may be undone, so these aren't the activation energies of diffusion. A hop is a site's lowest of its sort in r²SCAN, even where the defect would sooner ionise. A site has no value where none of that sort was converged, and may have none where its search suggests a lower one, so those that have one needn't be typical. Nor has it one in a method in which the hop is shallow, with a filled level at its start or a counted saddle over the conduction edge or within 0.3 eV of it. Two sites of a cell that give the same values, as where they lead to one form, count once. The methods share their sites, so they can agree on a difference that is only the sites' scatter, and the margin is only about one standard error of a difference. Against the RPA at the same structures, 36 barriers of defects with H were on average 12% lower in r²SCAN, and 7 to 8% in HSE06 and DD-PBE0, while HISS's scattered by 12%. For 24 of bare vacancies, the root mean square difference was 5% in HSE06 and DD-PBE0, 10% in r²SCAN and 14% in HISS. Converged again in cells eight times as large, in r²SCAN at the lower cutoff, 61 barriers moved by 0.10 eV (root mean square; 12% of their mean), and most where the defect rearranges the film widely. Nine more had saddles whose filled level lay over r²SCAN's conduction edge or within 0.3 eV of it, and at least four of those ionised. Even with their electrons kept at the defect, the nine fell by 25% on average (17% in HSE06 at those structures), and two by over 75%. We found no measured barrier or rate that is known to be this defect's, so these values are unchecked. Models of films' anneals and transistors' drift that were built on like calculations have missed their tests against measurements."], "members": [{"member": "In:Ga:Zn = 2:0:1, cooled at 30 K/ps", "note": "Over 14 of 24 sites, with a standard error of about 0.10. In r²SCAN the defect would probably ionise first at 4 of them.", "r²SCAN": 1.19, "HSE06": 1.23, "DD-PBE0": 1.24, "HISS": 1.41, "HSE06, relaxed": 1.24}, {"member": "In:Ga:Zn = 5:1:3, cooled at 10 K/ps", "note": "Over 15 of 18 sites, with a standard error of about 0.07. In r²SCAN the defect would probably ionise first at 4 of them.", "r²SCAN": 1.25, "HSE06": 1.31, "DD-PBE0": 1.33, "HISS": 1.56, "HSE06, relaxed": 1.32}, {"member": "In:Ga:Zn = 3:1:2, cooled at 10 K/ps", "note": "Over 17 of 21 sites, with a standard error of about 0.11. In r²SCAN the defect would probably ionise first at 5 of them.", "r²SCAN": 1.25, "HSE06": 1.28, "DD-PBE0": 1.3, "HISS": 1.47, "HSE06, relaxed": 1.27}, {"member": "In:Ga:Zn = 4:2:3, cooled at 10 K/ps", "note": "Over 17 of 18 sites, with a standard error of about 0.05. In r²SCAN the defect would probably ionise first at 1 of them.", "r²SCAN": 1.13, "HSE06": 1.21, "DD-PBE0": 1.24, "HISS": 1.47, "HSE06, relaxed": 1.21}, {"member": "In:Ga:Zn = 1:1:1, cooled at 10 K/ps", "note": "Over 42 of 48 sites, with a standard error of about 0.04. In r²SCAN the defect would probably ionise first at 6 of them.", "r²SCAN": 1.26, "HSE06": 1.32, "DD-PBE0": 1.36, "HISS": 1.54, "HSE06, relaxed": 1.32}, {"member": "In:Ga:Zn = 1:3:2, cooled at 10 K/ps", "note": "Over 22 of 24 sites, with a standard error of about 0.05.", "r²SCAN": 1.23, "HSE06": 1.28, "DD-PBE0": 1.34, "HISS": 1.5, "HSE06, relaxed": 1.28}, {"member": "In:Ga:Zn = 0:2:1, cooled at 10 K/ps", "note": "Over 24 of 24 sites, with a standard error of about 0.07.", "r²SCAN": 1.31, "HSE06": 1.37, "DD-PBE0": 1.46, "HISS": 1.61, "HSE06, relaxed": 1.37}], "agreement": {"margin": 0.16, "all methods": {"on_each_member's_sign": {"agree": 7, "disagree": 0}, "on_each_pair's_order": {"agree": 0, "disagree": 0}}, "HSE06 against r²SCAN": {"on_each_member's_sign": {"agree": 7, "disagree": 0}, "on_each_pair's_order": {"agree": 0, "disagree": 0}, "mean_difference": 0.0543, "mean_absolute_difference_as_percent_of_the_mean_size": 4.4, "mean_absolute_difference_in_changes_between_members_as_percent_of_their_mean_size": null}, "DD-PBE0 against r²SCAN": {"on_each_member's_sign": {"agree": 7, "disagree": 0}, "on_each_pair's_order": {"agree": 1, "disagree": 0, "too_close_to_tell": 20}, "mean_difference": 0.0929, "mean_absolute_difference_as_percent_of_the_mean_size": 7.5, "mean_absolute_difference_in_changes_between_members_as_percent_of_their_mean_size": null}, "HISS against r²SCAN": {"on_each_member's_sign": {"agree": 7, "disagree": 0}, "on_each_pair's_order": {"agree": 0, "disagree": 0}, "mean_difference": 0.277, "mean_absolute_difference_as_percent_of_the_mean_size": 22.5, "mean_absolute_difference_in_changes_between_members_as_percent_of_their_mean_size": null}, "HSE06, relaxed against r²SCAN": {"on_each_member's_sign": {"agree": 7, "disagree": 0}, "on_each_pair's_order": {"agree": 0, "disagree": 0}, "mean_difference": 0.0557, "mean_absolute_difference_as_percent_of_the_mean_size": 4.5, "mean_absolute_difference_in_changes_between_members_as_percent_of_their_mean_size": null}}}, {"quantity": "the mean over sites of log10 of the rate per second of the lowest hop found at charge +1 (from H on metal to a hydroxyl), at 400 °C", "methods_and_checks": ["Plane-wave PAW DFT, in periodic amorphous cells of about 72 metal atoms that a learned potential quenched and r²SCAN relaxed. r²SCAN found the structures, and the hybrids are single points there. DD-PBE0 has 1/ε∞ of exact exchange, and HISS is a double range-separated hybrid. \"HSE06, relaxed\" is no single point, but has each structure converged again in HSE06. At each charge DFT relaxed starting structures about the site, and for a full shell that stayed there a learned potential proposed more. The lowest form at the site was taken, which needn't be the lowest in the cell. Where hops were searched, it then settled, step by step, into any lower minimum that it reaches with its electrons kept, either over less than 0.2 eV or, if that minimum is no hop away, by a way no higher than its lowest hop. Values are for the settled form unless they say otherwise. Only forms with the H on metal were searched, and a hydroxyl beside trapped electrons may lie lower. Further electrons count as the defect's if a metal within 4.2 Å of the H has a good share of them, so their trap may be a new bond beside it. Some starts at −1 moved metals or an O by 1 to 3 Å to make room for one, and how fast such a form arises is unknown. The learned potential followed up only the first round of those starts, and only where that gave a new or lower form. A hop moves an O or H by over 1.5 Å to another site, or changes what an H is bonded to. It keeps any trapped electrons at every minimum and saddle on its way, and in r²SCAN has a barrier back of at least 0.15 eV. Its barrier is r²SCAN's highest saddle over the start, with no zero-point energy or correction for images. Where it has several, those within 0.1 eV of that one were tested too, and some lower ones, as where its prefactor is large. Its rate adds the waiting time over any of them that lengthens the wait by a quarter or more in some method. An untested one may still be the slowest. A rate is along that one way, and counts no time in any minimum but the start. A hop's end may fall further. A single hop may be undone, so these aren't the activation energies of diffusion. A hop is a site's lowest of its sort in r²SCAN, even where the defect would sooner ionise. A site has no value where none of that sort was converged, and may have none where its search suggests a lower one, so those that have one needn't be typical. Nor has it one in a method in which the hop is shallow, with a filled level at its start or a counted saddle over the conduction edge or within 0.3 eV of it. Rates are from harmonic transition-state theory with quantum modes and no thermal expansion, times Skodje and Truhlar's tunnelling factor for a parabolic barrier. A prefactor is one saddle's rate divided by exp(−barrier/kT), so it includes the zero-point energy, which the barrier leaves out. Every method's rate has r²SCAN's prefactor, in which any other mode within 15 cm⁻¹ of zero counts as 15. Two sites of a cell that give the same values, as where they lead to one form, count once. The methods share their sites, so they can agree on a difference that is only the sites' scatter, and the margin is only about one standard error of a difference. Against the RPA at the same structures, 36 barriers of defects with H were on average 12% lower in r²SCAN, and 7 to 8% in HSE06 and DD-PBE0, while HISS's scattered by 12%. For 24 of bare vacancies, the root mean square difference was 5% in HSE06 and DD-PBE0, 10% in r²SCAN and 14% in HISS. Converged again in cells eight times as large, in r²SCAN at the lower cutoff, 61 barriers moved by 0.10 eV (root mean square; 12% of their mean), and most where the defect rearranges the film widely. Nine more had saddles whose filled level lay over r²SCAN's conduction edge or within 0.3 eV of it, and at least four of those ionised. Even with their electrons kept at the defect, the nine fell by 25% on average (17% in HSE06 at those structures), and two by over 75%. We found no measured barrier or rate that is known to be this defect's, so these values are unchecked. Models of films' anneals and transistors' drift that were built on like calculations have missed their tests against measurements."], "members": [{"member": "In:Ga:Zn = 2:0:1, cooled at 30 K/ps", "note": "Over 14 of 24 sites, with a standard error of about 0.75. In r²SCAN the defect would probably ionise first at 4 of them.", "r²SCAN": 4.7, "HSE06": 4.4, "DD-PBE0": 4.3, "HISS": 3.0, "HSE06, relaxed": 4.4}, {"member": "In:Ga:Zn = 5:1:3, cooled at 10 K/ps", "note": "Over 15 of 18 sites, with a standard error of about 0.55. In r²SCAN the defect would probably ionise first at 4 of them.", "r²SCAN": 4.6, "HSE06": 4.1, "DD-PBE0": 4.0, "HISS": 2.3, "HSE06, relaxed": 4.1}, {"member": "In:Ga:Zn = 3:1:2, cooled at 10 K/ps", "note": "Over 17 of 21 sites, with a standard error of about 0.77. In r²SCAN the defect would probably ionise first at 5 of them.", "r²SCAN": 4.7, "HSE06": 4.4, "DD-PBE0": 4.3, "HISS": 3.0, "HSE06, relaxed": 4.5}, {"member": "In:Ga:Zn = 4:2:3, cooled at 10 K/ps", "note": "Over 17 of 18 sites, with a standard error of about 0.41. In r²SCAN the defect would probably ionise first at 1 of them.", "r²SCAN": 5.7, "HSE06": 5.1, "DD-PBE0": 4.8, "HISS": 3.2, "HSE06, relaxed": 5.1}, {"member": "In:Ga:Zn = 1:1:1, cooled at 10 K/ps", "note": "Over 42 of 48 sites, with a standard error of about 0.29. In r²SCAN the defect would probably ionise first at 6 of them.", "r²SCAN": 4.4, "HSE06": 4.0, "DD-PBE0": 3.7, "HISS": 2.4, "HSE06, relaxed": 4.0}, {"member": "In:Ga:Zn = 1:3:2, cooled at 10 K/ps", "note": "Over 22 of 24 sites, with a standard error of about 0.35.", "r²SCAN": 4.9, "HSE06": 4.5, "DD-PBE0": 4.0, "HISS": 2.8, "HSE06, relaxed": 4.5}, {"member": "In:Ga:Zn = 0:2:1, cooled at 10 K/ps", "note": "Over 24 of 24 sites, with a standard error of about 0.48.", "r²SCAN": 4.1, "HSE06": 3.7, "DD-PBE0": 3.0, "HISS": 1.9, "HSE06, relaxed": 3.7}], "agreement": {"margin": 1.09, "all methods": {"on_each_member's_sign": {"agree": 7, "disagree": 0}, "on_each_pair's_order": {"agree": 1, "disagree": 0, "too_close_to_tell": 20}}, "HSE06 against r²SCAN": {"on_each_member's_sign": {"agree": 7, "disagree": 0}, "on_each_pair's_order": {"agree": 2, "disagree": 0, "too_close_to_tell": 19}, "mean_difference": -0.414, "mean_absolute_difference_as_percent_of_the_mean_size": 8.8, "mean_absolute_difference_in_changes_between_members_as_percent_of_their_mean_size": null}, "DD-PBE0 against r²SCAN": {"on_each_member's_sign": {"agree": 7, "disagree": 0}, "on_each_pair's_order": {"agree": 2, "disagree": 0, "too_close_to_tell": 19}, "mean_difference": -0.714, "mean_absolute_difference_as_percent_of_the_mean_size": 15.1, "mean_absolute_difference_in_changes_between_members_as_percent_of_their_mean_size": null}, "HISS against r²SCAN": {"on_each_member's_sign": {"agree": 7, "disagree": 0}, "on_each_pair's_order": {"agree": 1, "disagree": 0, "too_close_to_tell": 20}, "mean_difference": -2.07, "mean_absolute_difference_as_percent_of_the_mean_size": 43.8, "mean_absolute_difference_in_changes_between_members_as_percent_of_their_mean_size": null}, "HSE06, relaxed against r²SCAN": {"on_each_member's_sign": {"agree": 7, "disagree": 0}, "on_each_pair's_order": {"agree": 2, "disagree": 0, "too_close_to_tell": 19}, "mean_difference": -0.4, "mean_absolute_difference_as_percent_of_the_mean_size": 8.5, "mean_absolute_difference_in_changes_between_members_as_percent_of_their_mean_size": null}}}, {"quantity": "the mean over sites of the barrier of the lowest hop found at charge +1 (H moves among the metals), in eV", "methods_and_checks": ["Plane-wave PAW DFT, in periodic amorphous cells of about 72 metal atoms that a learned potential quenched and r²SCAN relaxed. r²SCAN found the structures, and the hybrids are single points there. DD-PBE0 has 1/ε∞ of exact exchange, and HISS is a double range-separated hybrid. \"HSE06, relaxed\" is no single point, but has each structure converged again in HSE06. At each charge DFT relaxed starting structures about the site, and for a full shell that stayed there a learned potential proposed more. The lowest form at the site was taken, which needn't be the lowest in the cell. Where hops were searched, it then settled, step by step, into any lower minimum that it reaches with its electrons kept, either over less than 0.2 eV or, if that minimum is no hop away, by a way no higher than its lowest hop. Values are for the settled form unless they say otherwise. Only forms with the H on metal were searched, and a hydroxyl beside trapped electrons may lie lower. Further electrons count as the defect's if a metal within 4.2 Å of the H has a good share of them, so their trap may be a new bond beside it. Some starts at −1 moved metals or an O by 1 to 3 Å to make room for one, and how fast such a form arises is unknown. The learned potential followed up only the first round of those starts, and only where that gave a new or lower form. A hop moves an O or H by over 1.5 Å to another site, or changes what an H is bonded to. It keeps any trapped electrons at every minimum and saddle on its way, and in r²SCAN has a barrier back of at least 0.15 eV. Its barrier is r²SCAN's highest saddle over the start, with no zero-point energy or correction for images. Where it has several, those within 0.1 eV of that one were tested too, and some lower ones, as where its prefactor is large. Its rate adds the waiting time over any of them that lengthens the wait by a quarter or more in some method. An untested one may still be the slowest. A rate is along that one way, and counts no time in any minimum but the start. A hop's end may fall further. A single hop may be undone, so these aren't the activation energies of diffusion. A hop is a site's lowest of its sort in r²SCAN, even where the defect would sooner ionise. A site has no value where none of that sort was converged, and may have none where its search suggests a lower one, so those that have one needn't be typical. Nor has it one in a method in which the hop is shallow, with a filled level at its start or a counted saddle over the conduction edge or within 0.3 eV of it. Two sites of a cell that give the same values, as where they lead to one form, count once. The methods share their sites, so they can agree on a difference that is only the sites' scatter, and the margin is only about one standard error of a difference. Against the RPA at the same structures, 36 barriers of defects with H were on average 12% lower in r²SCAN, and 7 to 8% in HSE06 and DD-PBE0, while HISS's scattered by 12%. For 24 of bare vacancies, the root mean square difference was 5% in HSE06 and DD-PBE0, 10% in r²SCAN and 14% in HISS. Converged again in cells eight times as large, in r²SCAN at the lower cutoff, 61 barriers moved by 0.10 eV (root mean square; 12% of their mean), and most where the defect rearranges the film widely. Nine more had saddles whose filled level lay over r²SCAN's conduction edge or within 0.3 eV of it, and at least four of those ionised. Even with their electrons kept at the defect, the nine fell by 25% on average (17% in HSE06 at those structures), and two by over 75%. We found no measured barrier or rate that is known to be this defect's, so these values are unchecked. Models of films' anneals and transistors' drift that were built on like calculations have missed their tests against measurements."], "members": [{"member": "In:Ga:Zn = 2:0:1, cooled at 30 K/ps", "note": "Over 15 of 24 sites, with a standard error of about 0.11. In r²SCAN the defect would probably ionise first at 4 of them.", "r²SCAN": 1.25, "HSE06": 1.27, "DD-PBE0": 1.28, "HISS": 1.36, "HSE06, relaxed": 1.26}, {"member": "In:Ga:Zn = 5:1:3, cooled at 10 K/ps", "note": "Over 14 of 18 sites, with a standard error of about 0.22. In r²SCAN the defect would probably ionise first at 5 of them.", "r²SCAN": 1.77, "HSE06": 1.79, "DD-PBE0": 1.8, "HISS": 1.88, "HSE06, relaxed": 1.79}, {"member": "In:Ga:Zn = 3:1:2, cooled at 10 K/ps", "note": "Over 14 of 21 sites, with a standard error of about 0.12. In r²SCAN the defect would probably ionise first at 5 of them.", "r²SCAN": 1.52, "HSE06": 1.52, "DD-PBE0": 1.53, "HISS": 1.58, "HSE06, relaxed": 1.52}, {"member": "In:Ga:Zn = 4:2:3, cooled at 10 K/ps", "note": "Over 10 of 18 sites, with a standard error of about 0.16. In r²SCAN the defect would probably ionise first at 1 of them.", "r²SCAN": 1.67, "HSE06": 1.7, "DD-PBE0": 1.71, "HISS": 1.81, "HSE06, relaxed": 1.7}, {"member": "In:Ga:Zn = 1:1:1, cooled at 10 K/ps", "note": "Over 31 of 48 sites, with a standard error of about 0.13. In r²SCAN the defect would probably ionise first at 3 of them.", "r²SCAN": 1.77, "HSE06": 1.81, "DD-PBE0": 1.82, "HISS": 1.91, "HSE06, relaxed": 1.8}, {"member": "In:Ga:Zn = 1:3:2, cooled at 10 K/ps", "note": "Over 17 of 24 sites, with a standard error of about 0.21.", "r²SCAN": 1.66, "HSE06": 1.71, "DD-PBE0": 1.74, "HISS": 1.85, "HSE06, relaxed": 1.71}, {"member": "In:Ga:Zn = 0:2:1, cooled at 10 K/ps", "note": "Over 22 of 24 sites, with a standard error of about 0.14.", "r²SCAN": 1.84, "HSE06": 1.89, "DD-PBE0": 1.94, "HISS": 2.06, "HSE06, relaxed": 1.89}], "agreement": {"margin": 0.32, "all methods": {"on_each_member's_sign": {"agree": 7, "disagree": 0}, "on_each_pair's_order": {"agree": 5, "disagree": 0, "too_close_to_tell": 16}}, "HSE06 against r²SCAN": {"on_each_member's_sign": {"agree": 7, "disagree": 0}, "on_each_pair's_order": {"agree": 5, "disagree": 0, "too_close_to_tell": 16}, "mean_difference": 0.03, "mean_absolute_difference_as_percent_of_the_mean_size": 1.8, "mean_absolute_difference_in_changes_between_members_as_percent_of_their_mean_size": null}, "DD-PBE0 against r²SCAN": {"on_each_member's_sign": {"agree": 7, "disagree": 0}, "on_each_pair's_order": {"agree": 5, "disagree": 0, "too_close_to_tell": 16}, "mean_difference": 0.0486, "mean_absolute_difference_as_percent_of_the_mean_size": 3.0, "mean_absolute_difference_in_changes_between_members_as_percent_of_their_mean_size": null}, "HISS against r²SCAN": {"on_each_member's_sign": {"agree": 7, "disagree": 0}, "on_each_pair's_order": {"agree": 5, "disagree": 0, "too_close_to_tell": 16}, "mean_difference": 0.139, "mean_absolute_difference_as_percent_of_the_mean_size": 8.4, "mean_absolute_difference_in_changes_between_members_as_percent_of_their_mean_size": null}, "HSE06, relaxed against r²SCAN": {"on_each_member's_sign": {"agree": 7, "disagree": 0}, "on_each_pair's_order": {"agree": 5, "disagree": 0, "too_close_to_tell": 16}, "mean_difference": 0.0271, "mean_absolute_difference_as_percent_of_the_mean_size": 1.7, "mean_absolute_difference_in_changes_between_members_as_percent_of_their_mean_size": null}}}, {"quantity": "the mean over sites of log10 of the rate per second of the lowest hop found at charge +1 (H moves among the metals), at 400 °C", "methods_and_checks": ["Plane-wave PAW DFT, in periodic amorphous cells of about 72 metal atoms that a learned potential quenched and r²SCAN relaxed. r²SCAN found the structures, and the hybrids are single points there. DD-PBE0 has 1/ε∞ of exact exchange, and HISS is a double range-separated hybrid. \"HSE06, relaxed\" is no single point, but has each structure converged again in HSE06. At each charge DFT relaxed starting structures about the site, and for a full shell that stayed there a learned potential proposed more. The lowest form at the site was taken, which needn't be the lowest in the cell. Where hops were searched, it then settled, step by step, into any lower minimum that it reaches with its electrons kept, either over less than 0.2 eV or, if that minimum is no hop away, by a way no higher than its lowest hop. Values are for the settled form unless they say otherwise. Only forms with the H on metal were searched, and a hydroxyl beside trapped electrons may lie lower. Further electrons count as the defect's if a metal within 4.2 Å of the H has a good share of them, so their trap may be a new bond beside it. Some starts at −1 moved metals or an O by 1 to 3 Å to make room for one, and how fast such a form arises is unknown. The learned potential followed up only the first round of those starts, and only where that gave a new or lower form. A hop moves an O or H by over 1.5 Å to another site, or changes what an H is bonded to. It keeps any trapped electrons at every minimum and saddle on its way, and in r²SCAN has a barrier back of at least 0.15 eV. Its barrier is r²SCAN's highest saddle over the start, with no zero-point energy or correction for images. Where it has several, those within 0.1 eV of that one were tested too, and some lower ones, as where its prefactor is large. Its rate adds the waiting time over any of them that lengthens the wait by a quarter or more in some method. An untested one may still be the slowest. A rate is along that one way, and counts no time in any minimum but the start. A hop's end may fall further. A single hop may be undone, so these aren't the activation energies of diffusion. A hop is a site's lowest of its sort in r²SCAN, even where the defect would sooner ionise. A site has no value where none of that sort was converged, and may have none where its search suggests a lower one, so those that have one needn't be typical. Nor has it one in a method in which the hop is shallow, with a filled level at its start or a counted saddle over the conduction edge or within 0.3 eV of it. Rates are from harmonic transition-state theory with quantum modes and no thermal expansion, times Skodje and Truhlar's tunnelling factor for a parabolic barrier. A prefactor is one saddle's rate divided by exp(−barrier/kT), so it includes the zero-point energy, which the barrier leaves out. Every method's rate has r²SCAN's prefactor, in which any other mode within 15 cm⁻¹ of zero counts as 15. Two sites of a cell that give the same values, as where they lead to one form, count once. The methods share their sites, so they can agree on a difference that is only the sites' scatter, and the margin is only about one standard error of a difference. Against the RPA at the same structures, 36 barriers of defects with H were on average 12% lower in r²SCAN, and 7 to 8% in HSE06 and DD-PBE0, while HISS's scattered by 12%. For 24 of bare vacancies, the root mean square difference was 5% in HSE06 and DD-PBE0, 10% in r²SCAN and 14% in HISS. Converged again in cells eight times as large, in r²SCAN at the lower cutoff, 61 barriers moved by 0.10 eV (root mean square; 12% of their mean), and most where the defect rearranges the film widely. Nine more had saddles whose filled level lay over r²SCAN's conduction edge or within 0.3 eV of it, and at least four of those ionised. Even with their electrons kept at the defect, the nine fell by 25% on average (17% in HSE06 at those structures), and two by over 75%. We found no measured barrier or rate that is known to be this defect's, so these values are unchecked. Models of films' anneals and transistors' drift that were built on like calculations have missed their tests against measurements."], "members": [{"member": "In:Ga:Zn = 2:0:1, cooled at 30 K/ps", "note": "Over 15 of 24 sites, with a standard error of about 0.80. In r²SCAN the defect would probably ionise first at 4 of them.", "r²SCAN": 4.2, "HSE06": 3.9, "DD-PBE0": 3.9, "HISS": 3.3, "HSE06, relaxed": 4.0}, {"member": "In:Ga:Zn = 5:1:3, cooled at 10 K/ps", "note": "Over 14 of 18 sites, with a standard error of about 1.57. In r²SCAN the defect would probably ionise first at 5 of them.", "r²SCAN": 0.1, "HSE06": -0.1, "DD-PBE0": -0.1, "HISS": -0.8, "HSE06, relaxed": -0.1}, {"member": "In:Ga:Zn = 3:1:2, cooled at 10 K/ps", "note": "Over 14 of 21 sites, with a standard error of about 0.74. In r²SCAN the defect would probably ionise first at 5 of them.", "r²SCAN": 1.2, "HSE06": 1.2, "DD-PBE0": 1.2, "HISS": 0.8, "HSE06, relaxed": 1.2}, {"member": "In:Ga:Zn = 4:2:3, cooled at 10 K/ps", "note": "Over 10 of 18 sites, with a standard error of about 1.24. In r²SCAN the defect would probably ionise first at 1 of them.", "r²SCAN": 0.8, "HSE06": 0.6, "DD-PBE0": 0.5, "HISS": -0.3, "HSE06, relaxed": 0.6}, {"member": "In:Ga:Zn = 1:1:1, cooled at 10 K/ps", "note": "Over 31 of 48 sites, with a standard error of about 0.94. In r²SCAN the defect would probably ionise first at 3 of them.", "r²SCAN": 0.0, "HSE06": -0.3, "DD-PBE0": -0.4, "HISS": -1.1, "HSE06, relaxed": -0.2}, {"member": "In:Ga:Zn = 1:3:2, cooled at 10 K/ps", "note": "Over 17 of 24 sites, with a standard error of about 1.52.", "r²SCAN": 1.2, "HSE06": 0.9, "DD-PBE0": 0.7, "HISS": -0.1, "HSE06, relaxed": 0.9}, {"member": "In:Ga:Zn = 0:2:1, cooled at 10 K/ps", "note": "Over 22 of 24 sites, with a standard error of about 0.98.", "r²SCAN": -0.4, "HSE06": -0.8, "DD-PBE0": -1.1, "HISS": -2.1, "HSE06, relaxed": -0.8}], "agreement": {"margin": 2.22, "all methods": {"on_each_member's_sign": {"agree": 1, "disagree": 0, "too_close_to_tell": 6}, "on_each_pair's_order": {"agree": 6, "disagree": 0, "too_close_to_tell": 15}}, "HSE06 against r²SCAN": {"on_each_member's_sign": {"agree": 1, "disagree": 0, "too_close_to_tell": 6}, "on_each_pair's_order": {"agree": 6, "disagree": 0, "too_close_to_tell": 15}, "mean_difference": -0.243, "mean_absolute_difference_as_percent_of_the_mean_size": null, "mean_absolute_difference_in_changes_between_members_as_percent_of_their_mean_size": null}, "DD-PBE0 against r²SCAN": {"on_each_member's_sign": {"agree": 1, "disagree": 0, "too_close_to_tell": 6}, "on_each_pair's_order": {"agree": 6, "disagree": 0, "too_close_to_tell": 15}, "mean_difference": -0.343, "mean_absolute_difference_as_percent_of_the_mean_size": null, "mean_absolute_difference_in_changes_between_members_as_percent_of_their_mean_size": null}, "HISS against r²SCAN": {"on_each_member's_sign": {"agree": 1, "disagree": 0, "too_close_to_tell": 6}, "on_each_pair's_order": {"agree": 6, "disagree": 0, "too_close_to_tell": 15}, "mean_difference": -1.06, "mean_absolute_difference_as_percent_of_the_mean_size": null, "mean_absolute_difference_in_changes_between_members_as_percent_of_their_mean_size": null}, "HSE06, relaxed against r²SCAN": {"on_each_member's_sign": {"agree": 1, "disagree": 0, "too_close_to_tell": 6}, "on_each_pair's_order": {"agree": 6, "disagree": 0, "too_close_to_tell": 15}, "mean_difference": -0.214, "mean_absolute_difference_as_percent_of_the_mean_size": null, "mean_absolute_difference_in_changes_between_members_as_percent_of_their_mean_size": null}}}]}